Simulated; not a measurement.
{"film": "amorphous In–Sn–Zn oxide (In:Sn:Zn = 1:1:1)", "defect": "one H in an oxygen vacancy", "series": "Single H atoms in oxygen vacancies in amorphous In–Sn–Zn oxide (In:Sn:Zn = 1:1:1), from site to site", "method": "Plane-wave PAW DFT in our DFT code, at the one k-point (¼, ¼, ¼) and at the film's own fixed lattice. r²SCAN found the structures, with the middle of a smooth cutoff at 330 eV in the searches and then at 540 eV. HSE06, DD-PBE0 and HISS are single points at those structures, at 510 eV. DD-PBE0 has 1/ε∞ = 0.256 of exact exchange, by the film's calculated ε∞, and HISS is a double range-separated hybrid. An even number of electrons was relaxed without spin, and then tested for a lower magnetic state in r²SCAN, but in the hybrids only at saddles with a narrow gap. \"HSE06, relaxed\" is no single point, but has each structure converged again in HSE06. At each charge DFT relaxed starting structures about the site, and for a full shell that stayed there a learned potential proposed more. The lowest form at the site was taken, which needn't be the lowest in the cell. Where hops were searched, it then settled, step by step, into any lower minimum that it reaches with its electrons kept, either over less than 0.2 eV or, if that minimum is no hop away, by a way no higher than its lowest hop. Values are for the settled form unless they say otherwise. Only forms with the H on metal were searched, and a hydroxyl beside trapped electrons may lie lower, as one did by 1.1 eV in r²SCAN in a cell of amorphous SnO₂. Further electrons count as the defect's if a metal within 4.2 Å of the H has a good share of them, so their trap may be a new bond beside it. Some starts at −1 moved metals, an O or the H by 1 to 3 Å to make room for one, and how fast such a form arises is unknown. The learned potential followed up only the first round of those starts, and only where that gave a new or lower form. A formation energy has the Fermi level at the conduction edge, counts O from ½O₂ and H from ½H₂ at rest, and has Kumagai and Oba's correction for a charge's images. A level (q/q′) is the Fermi level at which those charges tie. Levels are counted from the same method's conduction edge in the perfect cell, with its atoms at rest, so a negative one is in the gap and a positive one in the band. That edge is at Γ, from a 2×2×2 mesh. Electrons that spread over more than a quarter of the atoms are the band's, and give no value. Atoms' shares and charges, lengths and harmonic wavenumbers are r²SCAN's. A free energy adds the ideal gas and three modes for each atom that comes or goes, and no other change in the film's vibrations or edges. To see whether the glass itself had relaxed, each full shell's form was undone, with any missing O put back in the best of up to 25 holes. A form one hop away wasn't, and may include such a gain. It's the end of one of the lowest few hops, and others may end lower. A metal counts as bonded to O and to H within 2.65 and 2.45 Å for In, 2.6 and 2.35 Å for Sn and 2.5 and 2.25 Å for Zn. A bond to O is broken or made if it passes that by 0.15 Å on both sides. Coordinates are in Å from the O, the vacant site, the H or the middle of two H.", "film's_making": "The film is modelled by 6 cubic and periodic cells of 150 atoms, with no surface and no hydrogen of their own. They're fully oxidised (In at +3, Sn at +4, Zn at +2), so no cation dopes them, and they have no carriers. A learned potential cooled each from a melt, at 30 K/ps from 1,900 to 700 K, at no pressure. Its cations began mixed at random, and cells so small can't show whether they would separate. 1 more of this film's cells was dropped for beginning to crystallise. r²SCAN relaxed the cells to zero pressure, though a cube keeps a shear stress, mostly of 1 to 2 GPa, and aged them: it put a vacancy (neutral, and +2) or a proton at each O, or a hydride beside each metal atom, relaxed, undid that and relaxed again, and kept forms that were over 0.04 eV lower with no O–O or metal–metal bond. A wider search can still find lower ones. A sputtered or ALD film isn't made so, and its structure may differ.", "known_errors": "A random sample of defects was repeated, across some tens of amorphous oxides of In or Sn with various other cations. At the same structures, 34 r²SCAN levels differed in VASP by 0.03 eV, and 70 formation energies by 0.05 (root mean squares; 2 and 4% of the gap). From each method's conduction edge, 136 levels lay on average 0.53 eV higher in r²SCAN than in the RPA with G₀W₀'s edge, and 0.38 higher in HSE06 (20 and 14% of G₀W₀'s gap). DD-PBE0's and HISS's differed from the RPA's by 2 and 4% of it (root mean squares), though their gaps are 19 and 23% wider. None of those was a one-electron level, or that of a hydroxyl's own search. The following tests are of the same methods in amorphous In–Ga–Zn oxides, and not in this film. At 34 sites r²SCAN's search was repeated with twice the effort and another seed. Of their 60 forms, 49 kept their energy within 0.05 eV. Seven came out lower, by up to 0.4 eV (about 30% of r²SCAN's gap), and four higher, by up to 0.75. Forms in five compositions were relaxed again in cells eight times as large, in r²SCAN at the lower cutoff and with no new search. Some bare vacancies then gave their electrons to the band, and fell by 0.4 to 1.5 eV (30% of r²SCAN's gap or more), so the small cell can hold forms that a film wouldn't. They were all three neutral ones whose filled level lay within 0.3 eV of the conduction edge, three of 13 from there to 0.7, and seven of nine at +1 within 0.6, but none of 13 deeper forms. With electrons kept at the defect, 39 levels moved by 0.05 eV (root mean square; 4% of that gap), and 81 formation energies by 0.06, but 20 others, in which more than five atoms move over 0.5 Å, by 0.18 (15%). Those tests were made before starts that rearrange the film were added at −1. With about twice the starts, that form's energy then stayed within 0.05 eV at 11 of 16 sites, fell at two, by up to 0.7 eV (about half of r²SCAN's gap), and rose at three, by up to 0.5. In cells eight times as large, 20 forms with two electrons trapped beside one H were relaxed again too. Five of the nine whose filled level lay over r²SCAN's conduction edge or within 0.3 eV of it gave them to the band, but none of 11 deeper ones. With their electrons kept, their levels moved by 0.05 eV (root mean square; 3% of r²SCAN's gap).", "lab_check": "Nothing that this method gives for defects in this film has been checked against measurements. Against six measured amorphous oxides with Sn or Mg, HSE06's gaps were on average 31% too narrow, and HISS's and DD-PBE0's 12 and 15% off (root mean squares). What follows is of the same method in oxides of In, Ga and Zn alone. We found no measured thermodynamic level or formation energy of this defect in an amorphous film, so those and their trends with composition are unchecked. In crystalline ZnO, r²SCAN makes H on an O site a shallow donor, as is observed. Five of hydrogen's harmonic wavenumbers in crystalline ZnO and In₂O₃ were 5.3% from measured ones in r²SCAN (root mean square, with the stretches' anharmonicity taken out), which just misses our bar of 5%. This defect's two were 8% low and 5% high. HSE06's gap of amorphous InGaZnO₄ is 21% under measured ones, and DD-PBE0's and HISS's are 8 to 9% over.", "cell": {"atoms": "In20 Sn20 Zn20 O90", "side_Å": 12.4, "film's_density_g/cm³": 6.49}, "site": "cell 2, site 104 (In2Sn), an O that was chosen at random, apart from its cell's others", "that_O_in_the_perfect_film": {"its_metals_(and_how_many_O_each_has)": "In at 2.05 Å (5 O), Sn at 2.08 Å (6 O), In at 2.14 Å (6 O)", "Bader_charge_e": -1.3, "electron's_potential_energy_over_the_mean_at_O_eV": 0.31, "atoms_within_3.5_Å_xyz": "O 0.00 0.00 0.00; In -0.06 1.91 0.74; Sn 1.59 -0.61 -1.20; In -1.69 -1.25 0.43; O 1.14 -2.39 -0.19; O 0.20 -0.81 -2.68; O -2.63 -0.35 -1.23; O 2.93 -0.37 0.27; O -0.80 -1.67 2.33; O 1.90 1.96 1.40; O -1.10 2.77 -0.87; In 1.32 -2.07 1.93; O 2.36 1.33 -1.75; O -1.19 2.02 2.42; O -1.41 -2.85 -1.36"}, "cell's_gap_eV": {"r²SCAN": 0.85, "HSE06": 1.93, "DD-PBE0": 2.68, "HISS": 2.82, "HSE06, relaxed": 2.02}, "calculated_static_permittivity_in_the_correction": 15.0, "charges": [{"charge": "+1", "starting_structures": "28", "hydrogen_is": "H on metal", "hydrogen": [{"nearest_O_Å": 2.576, "its_metals": "In at 1.87 Å (5 O), In at 1.99 Å (5 O)", "Bader_charge_e": -0.48}], "from_the_chosen_site_Å": 0.39, "film's_change": {"furthest_move": "O by 1.07 Å", "move_over_0.5_Å": "1 O and 1 Zn", "bonds_broken": "1 Zn–O", "bonds_made": "1 In–O and 2 Zn–O"}, "atoms_within_3.5_Å_xyz": "H 0.00 0.00 0.00; In 0.33 1.81 0.33; In -1.48 -1.33 0.21; Sn 1.96 -0.64 -1.53; O 1.28 -2.21 -0.35; O 1.69 1.39 -1.60; O -2.28 -0.36 -1.48; O -0.57 -1.71 2.08; O -0.84 1.94 2.07; O 0.47 -0.86 -2.86; O -0.89 2.80 -1.07; O 2.22 1.92 1.19; O -2.94 -0.14 1.24; In 1.53 -2.19 1.87; O 3.38 -0.22 -0.23; O -1.13 -2.88 -1.60", "H's_wavenumbers_cm⁻¹": [1474, 810, 653], "formation_energy_eV": {"r²SCAN": 2.66, "HSE06": 2.6, "DD-PBE0": 2.94, "HISS": 3.17, "HSE06, relaxed": 2.66}, "of_which_the_images'_correction_in_r²SCAN_eV": 0.07, "a_lower_form_one_hop_away": {"hop": "from H on metal to a hydroxyl", "barrier_in_r²SCAN_eV": 0.85, "formation_energy_eV": {"r²SCAN": 1.75, "HSE06": 1.7, "DD-PBE0": 2.05, "HISS": 2.5, "HSE06, relaxed": 1.76}}, "to_add_for_a_free_energy_eV": {"for its H, against 0.05 bar of H₂": {"100 °C": 0.3}, "note": "Those two gases can't be in equilibrium together. In H₂, water sets a far lower potential for O, which wasn't calculated."}}, {"charge": "0", "starting_structures": "5, of which 2 gave electrons to the conduction band", "hydrogen_is": "H on metal", "hydrogen": [{"nearest_O_Å": 2.665, "its_metals": "In at 1.83 Å (3 O), In at 2.05 Å (5 O)", "Bader_charge_e": -0.42}], "trapped_electrons": {"of_the_highest_filled_level": "Sn with 5 O has 17% (and gains 0.39 e), In with 3 O has 14% (and gains 0.43 e)", "closest_of_those_metals": "Sn–In at 2.99 Å, against 3.47 in the perfect film"}, "from_the_chosen_site_Å": 0.59, "film's_change": {"furthest_move": "O by 1.46 Å", "move_over_0.5_Å": "2 O, 1 Zn and 2 In", "bonds_broken": "2 In–O, 1 Sn–O and 1 Zn–O", "bonds_made": "1 In–O, 2 Sn–O and 1 Zn–O"}, "trapped_electrons'_Kohn–Sham_level_eV": {"r²SCAN": -0.04, "HSE06": -0.6, "DD-PBE0": -1.31, "HISS": -1.21, "HSE06, relaxed": -0.64}, "formation_energy_eV": {"r²SCAN": 3.63, "HSE06": 3.5, "DD-PBE0": 3.52, "HISS": 3.8, "HSE06, relaxed": 3.5}}, {"charge": "−1", "starting_structures": "84, of which 66 gave electrons to the conduction band and 2 went to another place or bonding", "hydrogen_is": "H on metal", "hydrogen": [{"nearest_O_Å": 2.628, "its_metals": "In at 1.97 Å (5 O), In at 2.02 Å (3 O)", "Bader_charge_e": -0.49}], "trapped_electrons": {"of_the_highest_filled_level": "In with 3 O has 16% (and gains 0.64 e), Sn with 5 O has 14% (and gains 0.57 e)", "closest_of_those_metals": "In–Sn at 2.76 Å, against 3.47 in the perfect film"}, "from_the_chosen_site_Å": 0.41, "film's_change": {"furthest_move": "O by 1.77 Å", "move_over_0.5_Å": "3 O, 1 Zn, 2 In and 1 Sn", "bonds_broken": "2 In–O, 1 Sn–O and 1 Zn–O", "bonds_made": "1 In–O, 3 Sn–O and 1 Zn–O"}, "atoms_within_3.5_Å_xyz": "H 0.00 0.00 0.00; In -1.50 -1.27 0.10; In -0.21 1.74 1.01; O 1.30 -2.24 -0.47; Sn 1.99 -0.64 -1.59; O -0.61 -1.80 1.99; O -2.32 -0.16 -1.54; O 0.38 -0.54 -2.74; O 1.85 1.96 0.98; O -0.67 2.83 -0.81; O 3.15 -0.34 -0.01; In 1.51 -2.19 1.72; O -3.02 -0.26 1.20; O 1.82 -0.45 2.75; O -1.22 -2.73 -1.64", "H's_wavenumbers_cm⁻¹": [1124, 870, 708], "trapped_electrons'_Kohn–Sham_level_eV": {"r²SCAN": -0.1, "HSE06": -0.7, "DD-PBE0": -1.4, "HISS": -1.28, "HSE06, relaxed": -0.75}, "formation_energy_eV": {"r²SCAN": 3.87, "HSE06": 3.46, "DD-PBE0": 3.14, "HISS": 3.35, "HSE06, relaxed": 3.42}, "of_which_the_images'_correction_in_r²SCAN_eV": 0.07, "to_add_for_a_free_energy_eV": {"note": "Those two gases can't be in equilibrium together. In H₂, water sets a far lower potential for O, which wasn't calculated."}}], "level_(+1/−1)_from_the_conduction_edge_eV": {"r²SCAN": 0.61, "HSE06": 0.43, "DD-PBE0": 0.1, "HISS": 0.09, "HSE06, relaxed": 0.38}, "that_level_with_the_lower_forms_one_hop_away_eV": {"r²SCAN": 1.06, "HSE06": 0.88, "DD-PBE0": 0.55, "HISS": 0.42, "HSE06, relaxed": 0.83}, "stable_charge_at_the_conduction_edge,_before_any_hop": {"r²SCAN": "+1", "HSE06": "+1", "DD-PBE0": "+1", "HISS": "+1", "HSE06, relaxed": "+1"}, "those_methods_agree_on_it": true, "formation_energy_of_this_site's_vacancy_with_no_H,_before_any_settling_elsewhere,_by_charge_eV": {"+2": {"r²SCAN": 2.3, "HSE06": 2.35, "DD-PBE0": 3.01, "HISS": 3.31, "HSE06, relaxed": 2.43}, "0": {"r²SCAN": 2.91, "HSE06": 2.73, "DD-PBE0": 2.75, "HISS": 3.2, "HSE06, relaxed": 2.74}}, "energy_of_filling_it_from_H₂,_for_each_H,_with_electrons_at_the_conduction_edge_eV": {"from charge 0 to +1": {"r²SCAN": -0.25, "HSE06": -0.12, "DD-PBE0": 0.18, "HISS": -0.03, "HSE06, relaxed": -0.07}, "from charge +2 to +1": {"r²SCAN": 0.36, "HSE06": 0.26, "DD-PBE0": -0.07, "HISS": -0.13, "HSE06, relaxed": 0.23}}, "notes": ["At charge 0, in r²SCAN and HSE06, the highest filled level lies over the conduction edge or within 0.6 eV of it, so in a larger cell the band may take its electrons.", "At charge 0, the program warns of unconfirmed_state in r²SCAN, HSE06, DD-PBE0, HISS and relaxed HSE06.", "At charge −1, in r²SCAN, the highest filled level lies over the conduction edge or within 0.3 eV of it, so in a larger cell the band may take its electrons."], "note_on_the_runs": "A run of rough relaxations has up to four, with the time of all and the steps of the longest.", "run_times": ["rough r²SCAN relaxations of a search, in our DFT code, 44 runs (150 atoms): 58 to 1,185 s each on 4 vCPUs (AMD EPYC, Intel Xeon).", "relaxations with a learned potential, and not DFT, 2 runs (150 atoms): 6 s each on one shared H100.", "r²SCAN relaxation and single point, in our DFT code, 5 runs (150 atoms): 151 to 643 s each on 8 vCPUs (AMD EPYC, Intel Xeon).", "single points in HSE06, DD-PBE0, HISS, with the search for lower states, in our DFT code, 3 runs (150 atoms): 596 to 14,104 s each on 16 vCPUs (AMD EPYC, Intel Xeon).", "HSE06 relaxation and single point, in our DFT code, 3 runs (150 atoms): 323 to 2,964 s each on 16 vCPUs (AMD EPYC).", "r²SCAN force constants by finite differences, in our DFT code, 3 runs (150 atoms): 195 to 343 s each on 8 vCPUs (AMD EPYC, Intel Xeon).", "the molecule O₂ in each method, in our DFT code (2 atoms): 66 s on one H200.", "the molecule H₂ in each method, in our DFT code (2 atoms): 73 s on one H200.", "single points in HSE06, DD-PBE0, HISS, with the search for lower states, in our DFT code (150 atoms): 42 s on one H100.", "HSE06 relaxation and single point, in our DFT code (150 atoms): 36 s on one H100.", "single points in r²SCAN, HSE06, DD-PBE0, HISS, with the search for lower states, in our DFT code (150 atoms): 1,721 s on 32 vCPUs (AMD EPYC).", "single points in HSE06, with the search for lower states, in our DFT code (150 atoms): 830 s on 32 vCPUs (AMD EPYC)."]}